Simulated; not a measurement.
{"formula": "Nb5Ru6Zn", "space_group": "Cmmm", "property": "optical response and colour of a metal", "method": {"name": "r²SCAN", "program": "dft", "known_error": "In our tests on 21 metals, its reflectance near 633 nm missed the measured one by 4 percentage points in the median, but by 19 to 28 in copper, TiN and AuAl₂, and in an earlier test by 38 in VN."}, "notes": ["The spectrum is that of independent particles, without local fields or spin–orbit coupling. The free electrons' damping isn't calculated, but taken as 0.1 eV. The transitions between bands are smeared by 0.1 eV, and their lifetimes, which would smooth peaks and dips, are left out.", "A reflectance is a flat surface's at normal incidence, and the colour is that of its mirror reflection in daylight. They and ε are means over polarisations. The film is free-standing and has that mean ε, and the sunlight is AM1.5G. The sphere is far smaller than the wavelength, and a value for a range is a mean over photon energy.", "The lowest plasmon is taken as the first energy at which ε₁ rises through zero with an ε₂ under 2, or under 5 if that zero is sharp. The strongest peak of energy loss can lie far higher. Over 8 eV ε₁ often grazes zero, so the plasmon can be many eV wide, and another zero could have counted. Its energy hasn't been tested against measurement."], "values": {"unscreened_plasma_energy_of_free_electrons_eV": 3.54, "least_unscreened_plasma_energy_over_polarisations_eV": 3.31, "polarisation_of_plasmon_and_onset": "along a", "lowest_plasmon_eV": 14.85, "interband_onset_eV": null, "reflectance_percent": {"450 nm": 60, "550 nm": 58, "633 nm": 57, "650 nm": 57}, "permittivity_at_633_nm": {"ε1": 14, "ε2": 31}, "interband_ε2": {"0.5 eV": 68, "0.75 eV": 48, "1 eV": 40, "1.25 eV": 33, "1.5 eV": 30, "2 eV": 31, "3 eV": 32, "5 eV": 15}, "colour_CIELAB": {"L*": 81, "a*": -1, "b*": -2, "C*": 2}, "sunlight_absorbed_by_an_opaque_piece_percent": 40, "daylight_through_a_10_nm_film_percent": 12, "width_of_hyperbolic_range_eV": 0.0, "absorption_of_a_small_sphere_in_water_um2_per_um3": {"400 to 700 nm": 7.0, "700 to 1350 nm": 3.6}, "mean_interband_ε2_from_800_to_2500_nm": 41}, "structure": {"cell": {"a": 4.37, "b": 13.122, "c": 6.415}, "sites": [["Nb", "2a", 0, 0, 0], ["Nb", "4i", 0, 0.3323, 0], ["Nb", "4j", 0, 0.3403, 0.5], ["Ru", "4l", 0, 0.5, 0.2537], ["Ru", "8n", 0, 0.1682, 0.2608], ["Zn", "2d", 0, 0, 0.5]], "relaxed_in": "r²SCAN", "starting_structure": "a calculated one from the Alexandria database"}, "ground_state": {"method": "r²SCAN", "program": "dft", "energy_above_hull_meV_per_atom": 34, "magnetic_order": "none"}, "notes_on_the_results": {"notes": ["The free electrons' plasma energy is 3.54 eV (3.8 along a, 3.5 along b and 3.3 along c). The plasmon is given for light polarised along a, where the crystal conducts best. That polarisation's ε₁ first rises through zero at 1.01 eV, but with an ε₂ of 35 that is too damped to count as a plasmon. The lowest zero that is sharp, or has little loss, is the plasmon at 14.85 eV.", "Up to 8 eV, the mean ε₂ of the transitions between bands has a local peak of 37 at 2.4 eV. For light polarised along a, the ε₂ of the transitions between bands is already over 1 at 0.3 eV, the lowest energy that is looked at, so no onset is given. A clear window, in which it stays under 1 just above the plasmon, is looked for only where the plasmon lies under 5 eV.", "The absorption of a small sphere of it in water has no strong, clear peak between 0.5 and 5 eV, but rises to 32 μm² per μm³ by 5 eV. The sphere's plasmon needs ε₁ near −3.5 and a small ε₂.", "From 0.60 eV to 1.01 eV, ε₁ is negative for one polarisation and positive for another, and that is the widest of several such stretches. But to count as hyperbolic it has to be larger in size than ε₂ in both, and no such range is 0.05 eV wide. Within that stretch it comes nearest at 0.72 eV, where ε is −20 + 47i along a, −4.7 + 55i along b and 14 + 52i along c."]}, "run_times": {"this_property": ["r²SCAN single point with independent-particle optics (12 atoms, 320 k-points, 80-point k-mesh for the optics, 200 bands, k·p interpolation between the k-points): 2.6 min on 4 vCPUs (AMD EPYC)."]}}